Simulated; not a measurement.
{"material": "amorphous SiO₂/largely crystalline HfO₂ with an oxide layer of 50% Nb and 50% Sc, at 10.9×10¹⁴ cations/cm²", "family": "thinner and thicker dipole layers between amorphous silica and largely crystalline hafnia", "design": {"dopant": "Nb", "codopant": "Sc", "share": 50, "cations": 12}, "added_cations_1e14_per_cm2": {"Nb": 5.44, "Sc": 5.44}, "method": "Learned potentials made this structure. NEP89 quenched the two films, and PET-MAD relaxed them, and then, with every mass set to 25 u, melted the middle of the stack at 5000 K, held it at 3200 K for 4.5 ps, cooled it to 1400 K in 9 ps and then to 100 K, and relaxed it. r²SCAN at 500 eV (PAW, Γ point, dipole correction) then relaxed it for up to 12 steps, towards 0.12 eV/Å. Atoms tagged 0 stayed where the potentials put them, and those tagged 2 moved as one body. The undoped stacks' and crystalline oxides' values were calculated beforehand in the DFT code, with the same PAW files. A threshold shift is the vacuum step of a blank, which is the same stack with a layer of HfO₂, less this stack's. The blank's layer has as many cations as this one. What HSE06 adds to the blank is taken from a blank with eight. No cell was tested for whether bonds still join the silica to the hafnia.", "check_against_measurements": "At this dose the method failed its check. With La, Al and Y, mean shifts from the blank were 0.37 V off, where predicting no shift gives 0.29, though the three came out in the measured order. From the stack with no layer, which wasn't the check's zero, they were 0.20 V off. The measured values were interpolated or scaled from other doses, and the other elements and quantities are unchecked at this one. No measured shift was compared for Nb. Measured with Sc alone, in other stacks: −0.05 V for a whole film of its oxide, with fixed charge taken out (Adachi et al., ECS Transactions 11(4), 157, 2007).", "limits": "There is no silicon channel, gate metal or fixed charge, and the layer was put at the interface by hand. The potentials have no explicit long-range electrostatics. PET-MAD's energies favour large dipoles more than r²SCAN's do, so it probably exaggerates differences between layers. The slab's free faces can set its gap. The melt's height is fixed by an assumed volume for each oxide, which the added thickness mostly repeats.", "note": "This is one small glass. Its step scatters from glass to glass by 0.6 to 1.2 V, depending on the layer, so only the mean of many is a prediction. A state's shares are as the DFT code divides it among the atoms, and another division would give other shares.", "zero_of_the_shifts": "The blank only adds HfO₂ to HfO₂, which should shift nothing, yet its vacuum step lies 0.41 ± 0.05 V from that of the stack with no layer, for an unknown cause. So the zero of these shifts is unsure by about that much, and those from the blank were mostly more negative than the measured ones. This layer's mean shift is negative from the blank and positive from the stack with no layer, so the calculation doesn't show which way it moves a threshold.", "threshold_shift_of_all_cells_V": {"mean": -0.199, "standard_error": 0.065, "cells": 128, "mean_from_the_stack_with_no_layer": 0.211}, "r2SCAN": {"vacuum_step_hafnia_less_silica_eV": -1.647, "slab_gap_eV": 3.52, "highest_filled_state_shares": {"O": 0.95, "Si": 0.0, "Hf": 0.04, "Sc": 0.01, "Nb": 0.0}, "lowest_empty_state_shares": {"O": 0.3, "Si": 0.0, "Hf": 0.01, "Sc": 0.03, "Nb": 0.65}, "threshold_shift_V": -0.182, "largest_force_left_eV_per_angstrom": 0.117, "dopants": {"Nb": {"effective_coordination_number": 4.5, "oxygen_bond_angstrom": 1.92, "share_of_its_oxygens_on_Si": 0.09, "share_of_its_oxygens_on_Hf": 0.27}, "Sc": {"effective_coordination_number": 5.34, "oxygen_bond_angstrom": 2.115, "share_of_its_oxygens_on_Si": 0.32, "share_of_its_oxygens_on_Hf": 0.39}}, "Si_O_Si_bridges": 43, "oxygens_on_one_Si": 10, "O_O_bonds": 0}, "structure_from_the_learned_potentials": {"cell_angstrom": [10.5, 10.5, 31.0], "elements": "O Si O O O O Si O O O Si O O O Si O O Si O Si O Si O O O Si O Si Si O Si Si O O O O Si O O O O O Si O O O O O Si Si Si Si O O O O O O O O Si O O Si Si Si O O Si O Si O O Hf O Hf Hf Hf Hf O Hf O Hf Hf O O Hf O Hf O Hf O Hf O O Hf O O O Hf O Hf O O O O O O O O O O Hf O O O O O O O O O O O Hf Hf Hf O Hf O O Hf O O O O Hf O Hf O Hf O O O Sc O O O O O Sc O Nb O Sc Sc O O O O Nb O O Sc Nb O Nb O O O Nb O O Nb O Sc O O O O", "tags": "010100001001101001000101011101000010001111011110110101011011111010010011112211221221121212112222111112212221122121222111122212211112121112222121111111111111111111111111111111111111", "positions_angstrom": [[2.121, 7.28, 5.397], [6.233, 8.662, 10.126], [10.264, 1.556, 8.132], [5.853, 6.526, 13.712], [2.691, 8.242, 7.886], [8.355, 8.876, 6.952], [4.831, 10.38, 6.281], [0.05, 10.174, 6.171], [7.656, 0.615, 12.878], [6.27, 8.581, 8.519], [0.687, 0.964, 6.908], [2.066, 9.407, 11.578], [1.216, 2.641, 10.221], [10.127, 7.461, 5.768], [1.597, 7.803, 11.568], [0.096, 8.623, 8.184], [5.405, 4.219, 6.547], [5.964, 5.597, 10.285], [1.073, 3.748, 7.737], [0.381, 2.865, 8.891], [3.674, 9.359, 5.702], [8.543, 3.539, 10.574], [3.021, 3.514, 5.874], [8.475, 6.986, 13.989], [0.8, 4.905, 5.413], [3.301, 5.395, 12.085], [6.839, 8.998, 14.131], [7.079, 0.541, 16.726], [0.868, 6.426, 5.981], [4.635, 5.218, 11.18], [1.425, 3.586, 6.161], [3.498, 0.993, 8.503], [4.831, 1.484, 5.807], [4.603, 10.494, 7.873], [7.309, 9.811, 10.625], [6.742, 6.724, 6.79], [9.913, 8.779, 6.722], [4.023, 2.496, 8.105], [3.398, 0.685, 10.112], [6.766, 2.08, 17.026], [9.765, 0.361, 11.417], [7.264, 4.592, 10.531], [6.857, 8.356, 7.033], [4.366, 4.671, 18.374], [0.19, 7.674, 12.361], [9.472, 3.668, 9.249], [6.5, 7.115, 10.612], [1.055, 6.288, 7.599], [9.868, 7.786, 13.785], [6.951, 7.385, 14.499], [1.317, 7.613, 8.489], [8.018, 10.121, 14.09], [0.813, 2.128, 5.758], [9.481, 9.404, 13.74], [2.126, 0.716, 7.651], [4.089, 10.374, 12.773], [1.281, 2.273, 12.793], [6.137, 9.443, 6.037], [7.87, 2.042, 10.693], [1.399, 7.308, 10.053], [3.656, 10.036, 11.281], [9.758, 3.743, 11.725], [2.551, 10.223, 16.431], [5.452, 5.758, 7.16], [8.159, 0.558, 11.319], [3.242, 7.932, 6.369], [4.287, 6.706, 6.553], [4.715, 9.009, 10.614], [4.372, 2.923, 6.562], [5.309, 5.519, 8.767], [0.878, 3.36, 11.667], [8.066, 0.493, 15.429], [4.25, 1.971, 21.415], [7.745, 5.952, 19.891], [2.584, 3.391, 23.582], [4.334, 4.806, 24.068], [4.286, 5.708, 20.204], [9.552, 3.028, 21.45], [4.334, 10.053, 24.081], [6.088, 5.918, 23.788], [6.024, 8.382, 21.453], [9.582, 3.388, 23.586], [0.834, 4.803, 24.068], [2.593, 8.445, 21.434], [4.446, 4.164, 15.879], [2.583, 0.666, 23.785], [9.595, 8.279, 21.507], [4.332, 8.679, 25.553], [0.645, 0.463, 19.956], [7.83, 3.43, 25.541], [4.408, 0.518, 20.016], [4.16, 8.334, 17.99], [9.584, 2.137, 25.17], [2.583, 8.639, 23.598], [4.33, 3.434, 25.539], [0.835, 10.051, 24.081], [9.812, 4.276, 19.8], [5.911, 6.956, 19.725], [9.443, 1.617, 19.915], [0.904, 5.736, 20.297], [9.553, 9.484, 19.886], [7.836, 4.803, 24.071], [0.833, 6.237, 25.599], [7.8, 9.708, 21.902], [4.334, 0.994, 25.598], [6.081, 3.393, 23.584], [6.081, 8.641, 23.598], [0.799, 4.501, 21.954], [7.943, 4.482, 21.826], [0.834, 0.993, 25.6], [0.836, 3.432, 25.539], [3.989, 1.757, 14.518], [2.584, 7.384, 25.177], [4.29, 4.532, 21.935], [7.839, 6.237, 25.601], [9.584, 0.66, 23.79], [6.086, 0.666, 23.787], [0.88, 7.222, 21.747], [6.128, 4.454, 20.104], [4.199, 1.978, 18.543], [0.782, 9.754, 21.848], [9.585, 5.916, 23.784], [9.582, 8.637, 23.596], [4.334, 6.238, 25.597], [6.254, 3.079, 21.561], [7.832, 10.051, 24.083], [6.084, 2.141, 25.168], [9.748, 6.828, 19.868], [2.573, 3.089, 21.614], [7.864, 1.92, 21.847], [0.95, 1.936, 21.446], [2.585, 2.142, 25.167], [5.936, 9.669, 19.83], [2.582, 5.918, 23.783], [4.319, 7.276, 21.69], [2.615, 9.98, 19.952], [5.852, 3.244, 18.347], [7.834, 0.992, 25.603], [9.585, 7.384, 25.177], [0.834, 8.679, 25.553], [6.086, 7.386, 25.179], [4.358, 9.809, 21.904], [7.829, 8.678, 25.555], [7.957, 7.494, 18.422], [6.256, 8.455, 17.819], [6.324, 1.844, 19.843], [0.477, 7.278, 14.842], [0.164, 10.294, 17.848], [3.664, 4.88, 13.584], [0.876, 7.752, 17.512], [4.578, 6.229, 15.16], [2.204, 2.56, 16.336], [3.218, 3.35, 14.837], [5.722, 10.171, 16.396], [7.847, 0.426, 20.218], [2.706, 3.369, 18.172], [0.99, 4.817, 17.915], [3.783, 8.301, 15.196], [2.495, 4.278, 20.038], [2.576, 6.884, 19.922], [0.91, 5.84, 16.063], [9.938, 2.429, 16.946], [7.754, 4.419, 18.23], [4.361, 10.241, 14.772], [9.583, 4.015, 17.796], [1.408, 4.521, 14.949], [2.775, 8.366, 16.853], [2.76, 6.389, 16.369], [2.831, 6.958, 12.188], [1.93, 4.609, 11.672], [9.576, 8.526, 17.887], [9.553, 5.313, 16.439], [7.721, 10.181, 17.986], [0.935, 1.073, 16.63], [0.577, 0.687, 14.895], [0.601, 0.407, 12.811], [7.776, 7.21, 21.51], [6.347, 7.205, 16.044], [9.028, 8.544, 16.247], [1.519, 1.786, 18.681]]}, "structure_after_r2SCAN": {"cell_angstrom": [10.5, 10.5, 31.0], "elements": "O Si O O O O Si O O O Si O O O Si O O Si O Si O Si O O O Si O Si Si O Si Si O O O O Si O O O O O Si O O O O O Si Si Si Si O O O O O O O O Si O O Si Si Si O O Si O Si O O Hf O Hf Hf Hf Hf O Hf O Hf Hf O O Hf O Hf O Hf O Hf O O Hf O O O Hf O Hf O O O O O O O O O O Hf O O O O O O O O O O O Hf Hf Hf O Hf O O Hf O O O O Hf O Hf O Hf O O O Sc O O O O O Sc O Nb O Sc Sc O O O O Nb O O Sc Nb O Nb O O O Nb O O Nb O Sc O O O O", "tags": "010100001001101001000101011101000010001111011110110101011011111010010011112211221221121212112222111112212221122121222111122212211112121112222121111111111111111111111111111111111111", "positions_angstrom": [[2.121, 7.28, 5.397], [6.259, 8.664, 10.121], [10.264, 1.556, 8.132], [5.883, 6.597, 13.622], [2.691, 8.242, 7.886], [8.355, 8.876, 6.952], [4.831, 10.38, 6.281], [0.05, 10.174, 6.171], [7.704, 0.657, 12.806], [6.27, 8.581, 8.519], [0.687, 0.964, 6.908], [2.099, 9.402, 11.534], [1.223, 2.64, 10.212], [10.127, 7.461, 5.768], [1.628, 7.808, 11.537], [0.096, 8.623, 8.184], [5.405, 4.219, 6.547], [5.98, 5.609, 10.273], [1.073, 3.748, 7.737], [0.381, 2.865, 8.891], [3.674, 9.359, 5.702], [8.564, 3.561, 10.557], [3.021, 3.514, 5.874], [8.504, 7.031, 13.915], [0.8, 4.905, 5.413], [3.318, 5.41, 12.052], [6.877, 9.052, 14.063], [7.177, 0.584, 16.652], [0.868, 6.426, 5.981], [4.644, 5.229, 11.148], [1.425, 3.586, 6.161], [3.498, 0.993, 8.503], [4.831, 1.484, 5.807], [4.603, 10.494, 7.873], [7.346, 9.812, 10.595], [6.742, 6.724, 6.79], [9.913, 8.779, 6.722], [4.023, 2.496, 8.105], [3.406, 0.695, 10.109], [6.857, 2.125, 16.919], [9.806, 0.376, 11.348], [7.28, 4.605, 10.526], [6.857, 8.356, 7.033], [4.452, 4.715, 18.264], [0.202, 7.701, 12.287], [9.488, 3.696, 9.235], [6.526, 7.12, 10.601], [1.055, 6.288, 7.599], [9.902, 7.816, 13.715], [6.987, 7.434, 14.416], [1.317, 7.613, 8.489], [8.068, 10.16, 14.007], [0.813, 2.128, 5.758], [9.521, 9.432, 13.67], [2.126, 0.716, 7.651], [4.081, 10.386, 12.756], [1.314, 2.268, 12.758], [6.137, 9.443, 6.037], [7.907, 2.056, 10.635], [1.43, 7.282, 10.039], [3.679, 10.044, 11.26], [9.779, 3.746, 11.711], [2.659, 10.267, 16.36], [5.452, 5.758, 7.16], [8.202, 0.572, 11.249], [3.242, 7.932, 6.369], [4.287, 6.706, 6.553], [4.748, 9.021, 10.613], [4.372, 2.923, 6.562], [5.309, 5.519, 8.767], [0.898, 3.364, 11.652], [8.132, 0.533, 15.338], [4.325, 1.99, 21.275], [7.812, 5.978, 19.796], [2.666, 3.393, 23.458], [4.417, 4.807, 23.944], [4.364, 5.732, 20.096], [9.646, 3.04, 21.328], [4.416, 10.054, 23.957], [6.171, 5.919, 23.663], [6.104, 8.406, 21.332], [9.665, 3.389, 23.462], [0.916, 4.804, 23.944], [2.676, 8.461, 21.31], [4.554, 4.195, 15.805], [2.666, 0.667, 23.661], [9.677, 8.289, 21.393], [4.415, 8.68, 25.429], [0.736, 0.484, 19.845], [7.913, 3.432, 25.416], [4.489, 0.542, 19.878], [4.24, 8.357, 17.896], [9.667, 2.138, 25.046], [2.666, 8.641, 23.474], [4.413, 3.435, 25.414], [0.918, 10.053, 23.957], [9.937, 4.274, 19.678], [5.992, 6.982, 19.624], [9.534, 1.636, 19.798], [0.991, 5.758, 20.183], [9.634, 9.503, 19.784], [7.918, 4.805, 23.947], [0.916, 6.239, 25.474], [7.878, 9.722, 21.78], [4.417, 0.996, 25.474], [6.164, 3.395, 23.46], [6.164, 8.642, 23.474], [0.889, 4.518, 21.837], [8.036, 4.494, 21.688], [0.917, 0.995, 25.476], [0.919, 3.433, 25.414], [4.167, 1.787, 14.472], [2.667, 7.386, 25.053], [4.366, 4.546, 21.818], [7.922, 6.239, 25.477], [9.666, 0.662, 23.666], [6.169, 0.667, 23.663], [0.967, 7.238, 21.631], [6.197, 4.48, 20.004], [4.284, 2.021, 18.423], [0.866, 9.764, 21.726], [9.668, 5.917, 23.659], [9.665, 8.638, 23.472], [4.417, 6.24, 25.473], [6.335, 3.083, 21.437], [7.915, 10.052, 23.959], [6.167, 2.143, 25.044], [9.816, 6.832, 19.778], [2.656, 3.112, 21.492], [7.95, 1.937, 21.724], [1.046, 1.952, 21.325], [2.668, 2.143, 25.043], [6.021, 9.692, 19.702], [2.665, 5.919, 23.658], [4.401, 7.296, 21.578], [2.704, 9.999, 19.831], [5.94, 3.287, 18.233], [7.917, 0.994, 25.479], [9.668, 7.385, 25.053], [0.917, 8.68, 25.429], [6.168, 7.388, 25.055], [4.449, 9.831, 21.773], [7.912, 8.679, 25.43], [8.028, 7.533, 18.331], [6.337, 8.503, 17.734], [6.411, 1.867, 19.718], [0.521, 7.303, 14.754], [0.268, 10.308, 17.758], [3.729, 4.909, 13.539], [0.944, 7.774, 17.405], [4.636, 6.267, 15.095], [2.304, 2.564, 16.228], [3.348, 3.355, 14.761], [5.824, 10.197, 16.358], [7.935, 0.444, 20.094], [2.791, 3.407, 18.06], [1.07, 4.838, 17.797], [3.842, 8.332, 15.126], [2.584, 4.311, 19.922], [2.657, 6.918, 19.806], [0.991, 5.858, 15.961], [10.029, 2.438, 16.827], [7.855, 4.434, 18.148], [4.459, 10.258, 14.728], [9.674, 4.023, 17.688], [1.507, 4.528, 14.877], [2.837, 8.406, 16.783], [2.827, 6.424, 16.282], [2.845, 6.968, 12.183], [1.949, 4.615, 11.655], [9.649, 8.559, 17.787], [9.63, 5.342, 16.35], [7.846, 10.24, 17.9], [1.028, 1.096, 16.533], [0.658, 0.658, 14.818], [0.657, 0.398, 12.732], [7.85, 7.226, 21.414], [6.41, 7.243, 15.96], [9.079, 8.592, 16.162], [1.617, 1.812, 18.581]]}, "run_times": ["melt and quench of 2 cells with the learned potential PET-MAD, 64 runs (180 atoms): 2,268 to 5,567 s each on 4 vCPUs (AMD EPYC, Intel Xeon).", "r²SCAN relaxation, 128 runs (180 atoms): 93 to 1,139 s each on 16 vCPUs (AMD EPYC, Intel Xeon).", "HSE06 single point, 4 runs (180 atoms): 490 to 1,133 s each on 16 vCPUs (AMD EPYC, Intel Xeon)."]}